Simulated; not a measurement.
{"formula": "Rb2VIBr5", "space_group": "Imm2", "property": "Bader charges", "method": {"name": "r²SCAN+U+rVV10 (U = 1 eV on V), with Bader's analysis of the density", "program": "our DFT code", "known_error": "In our tests on over 100 crystals, our DFT code's and VASP's mean charges of an element differed by 0.01 e in the median, and by about 0.3 e at most, in perchlorates, where our DFT code's match a calculation with all the electrons."}, "notes": ["A Bader charge is not an oxidation state: in a salt it's usually smaller, and in an alloy it also counts how the atoms share the space.", "Our own script averages the atoms' charges, and gives any maximum of the density on a bond between two like atoms of a non-metal or metalloid to those atoms.", "The values leave out spin–orbit coupling.", "The remaining notes are on the crystal's structure and ground state.", "The ground state's two gaps alone don't show whether spin–orbit coupling has inverted the bands.", "In our tests on five chlorides and bromides, the gap in r²SCAN with a U was up to 1.5 eV too narrow.", "With spin–orbit coupling a gap in r²SCAN+U+rVV10 is usually too narrow, unless the bands are inverted, so it needn't be nearer the real one than the gap without.", "r²SCAN+U+rVV10 can choose the wrong magnetic order, or give one to a crystal that really has none.", "A U can give moments to a compound with one d electron that really has none, as it does the metal SrVO₃, and VO₂, whose ions really pair.", "With a U, an order of the d orbitals can distort a crystal far more than it really does."], "caution": "The crystal's structure or ground state is in some doubt; see the notes after the results.", "values": {"mean_charges_e": {"Rb": 0.86, "V": 1.72, "I": -0.51, "Br": -0.59}, "mean_basin_volumes_Å3": {"Rb": 28.3, "V": 9.5, "I": 43.1, "Br": 36.4}}, "structure": {"cell": {"a": 7.35, "b": 7.384, "c": 10.728}, "sites": [["Rb", "2a", 0, 0, 0], ["Rb", "2a", 0, 0, 0.4983], ["V", "2b", 0, 0.5, 0.2453], ["I", "2b", 0, 0.5, 0.5014], ["Br", "2b", 0, 0.5, 0.0113], ["Br", "8e", 0.2371, 0.2623, 0.2497]], "relaxed_in": "r²SCAN+U+rVV10 (U = 1 eV on V)", "starting_structure": "a calculated one from the Alexandria database"}, "ground_state": {"method": "r²SCAN+U+rVV10", "program": "our DFT code", "energy_above_hull_meV_per_atom": 69, "magnetic_order": "ferromagnetic", "kind_of_order_is_decided_in_this_method": false}, "notes_on_the_results": {"notes": ["The remaining notes are on the crystal's structure and ground state.", "The crystal's structure is within 0.1 Å of space group I4mm.", "The crystal's relaxation began in space group I4mm with 9 atoms in the primitive cell, and didn't keep that symmetry.", "The magnetic order is undecided, since the lowest states are too close to rank with confidence. The spins lie 7.3 Å or more apart and hardly couple, so they would be paramagnetic at all but the lowest temperatures.", "The gap depends on the order: in r²SCAN+U+rVV10 and on the same k-points, another state, with opposed spins and no net moment, has a gap that is 0.14 eV wider."]}, "run_times": {"this_property": ["Our DFT code, r²SCAN+U+rVV10 single point with Bader charges (9 atoms, 128 k-points, spin-polarised): 50 s on 16 vCPUs (Intel Xeon)."]}}